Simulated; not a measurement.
{"formula": "K6U2Mo4O21", "space_group": "P-1", "property": "elastic stiffness", "method": {"name": "r²SCAN, from the stresses under strains of about 1% with the atoms relaxed, at 0 K", "program": "dft", "known_error": "In our tests of r²SCAN on semiconductors and insulators without moments, the bulk modulus was typically 6% from the measured one (167 crystals), and the shear modulus 4%, mostly too high (57)."}, "notes": ["The constants are the independent ones, in Voigt's notation, with x along a and y in the plane of a and b.", "The first three moduli are a polycrystal's, as Hill's means of Reuss's and Voigt's bounds, and they give the sound speeds and the Debye temperature. The hydrostatic bulk modulus is a single crystal's, in the limit of zero pressure. The minimum conductivity is Cahill's estimate of what vibrations alone would carry in the same solid fully disordered, at high temperature, and isn't the crystal's.", "An elastically stable crystal can still have unstable vibrations.", "The values leave out spin–orbit coupling.", "The remaining notes are on the crystal's structure and ground state.", "Where empty 5f levels set the gap, that in r²SCAN can be far narrower than a hybrid functional's, and we haven't tested it against measurement.", "With spin–orbit coupling a gap in r²SCAN is usually too narrow, so it needn't be nearer the real one than the gap without."], "caution": "Some of these results are doubtful; see the notes after them.", "values": {"bulk_modulus_GPa": 30.0, "shear_modulus_GPa": 11.0, "young_modulus_GPa": 29.4, "poisson_ratio": 0.34, "elastically_stable": true, "elastic_constants_GPa": {"C11": 47.8, "C12": 23.6, "C13": 16.2, "C22": 57.8, "C23": 16.0, "C33": 72.9, "C44": 11.5, "C55": 11.6, "C66": 7.4, "C14": 0.7, "C15": -8.0, "C16": -1.6, "C24": -0.3, "C25": -2.5, "C26": -4.5, "C34": 3.8, "C35": -5.7, "C36": 1.2, "C45": 2.4, "C46": -1.2, "C56": 4.7}, "density_g_per_cm3": 3.94, "hydrostatic_bulk_modulus_GPa": 27.8, "bulk_modulus_bounds_GPa": [27.8, 32.2], "shear_modulus_bounds_GPa": [7.7, 14.3], "universal_anisotropy_index": 4.4, "bulk_over_shear_modulus": 2.73, "young_moduli_along_x_y_z_GPa": [31.0, 39.2, 58.0], "linear_compressibilities_along_x_y_z_per_TPa": [17.9, 7.04, 11.1], "longitudinal_sound_speed_km_per_s": 3.37, "transverse_sound_speed_km_per_s": 1.67, "mean_sound_speed_km_per_s": 1.88, "debye_temperature_K": 212, "minimum_lattice_thermal_conductivity_W_per_m_K": 0.54}, "structure": {"cell": {"a": 7.912, "b": 7.824, "c": 10.382, "alpha": 84.42, "beta": 72.15, "gamma": 80.91}, "sites": [["K", "2i", 0.163, 0.7949, 0.4744], ["K", "2i", 0.2747, 0.0954, 0.1626], ["K", "2i", 0.3938, 0.4315, 0.7757], ["U", "2i", 0.2189, 0.9835, 0.8155], ["Mo", "2i", 0.1501, 0.6502, 0.11], ["Mo", "2i", 0.3641, 0.2438, 0.4694], ["O", "1a", 0, 0, 0], ["O", "2i", 0.0736, 0.9391, 0.7203], ["O", "2i", 0.0868, 0.2815, 0.818], ["O", "2i", 0.1966, 0.1508, 0.4345], ["O", "2i", 0.1956, 0.4271, 0.1271], ["O", "2i", 0.2317, 0.7048, 0.9316], ["O", "2i", 0.2697, 0.7401, 0.1979], ["O", "2i", 0.2994, 0.4645, 0.4937], ["O", "2i", 0.3747, 0.0384, 0.8975], ["O", "2i", 0.4102, 0.141, 0.6195], ["O", "2i", 0.4375, 0.7763, 0.6722]], "relaxed_in": "r²SCAN", "starting_structure": "a measured one from the Crystallography Open Database"}, "ground_state": {"method": "r²SCAN", "program": "dft", "energy_above_hull_meV_per_atom": 0, "magnetic_order": "none"}, "notes_on_the_results": {"notes": ["The crystal is so anisotropic that its polycrystal's shear modulus, and what follows from that, is only a rough guide.", "The remaining notes are on the crystal's structure and ground state.", "The ground state's band edges weren't searched for again with spin–orbit coupling, so its gap with that may be too wide."]}, "run_times": {"this_property": ["r²SCAN relaxation in a fixed cell for the elastic constants, 13 runs (33 atoms, 45 k-points): from 25 s (4 steps) to 84 s (6 steps) on 16 vCPUs (AMD EPYC), summing to 12 min."]}}